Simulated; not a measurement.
{"formula": "Ba2Bi2O5", "space_group": "P2_1/c", "property": "core-level binding energy in X-ray photoemission", "of": {"line": "O 1s"}, "method": {"name": "HSE06 without the valence electrons' spin–orbit coupling, with a core electron taken out of one atom in a supercell of 36 atoms, and the valence electrons relaxed (ΔSCF)", "program": "dft", "known_error": "In our tests without moments, this calculation in HSE06 missed 25 measured lines of B to Ti by 0.45 eV on average, mostly on the low side."}, "notes": ["The hole leaves the supercell charged. The DFT code adds 0.50 eV for its periodic images, with the electrons' permittivity of 4.4 to 5.2 that it gives in r²SCAN.", "Counted from the valence band's top, an energy tells as much of that top as of the atom's charge, and a spectrum that is counted from the Fermi level would lie higher.", "The sites of O are numbered as the structure lists them, and a value without a site is the mean over its atoms.", "The energies are the calculation's own, with no measured line to set their scale. In the supercell, the DFT code's search for a lower state of the electrons was off. Satellites, vibrations and surfaces are left out.", "The remaining notes are on the crystal's structure and ground state.", "With spin–orbit coupling a gap in r²SCAN is usually too narrow, so it needn't be nearer the real one than the gap without."], "caution": "The crystal's structure or ground state is in some doubt; see the notes after the results.", "structure": {"cell": {"a": 7.415, "b": 7.543, "c": 6.167, "beta": 100.4}, "sites": [["Ba", "4e", 0.3664, 0.0759, 0.2243], ["Bi", "4e", 0.1293, 0.6199, 0.2298], ["O", "2a", 0, 0, 0], ["O", "4e", 0.3089, 0.7313, 0.961], ["O", "4e", 0.3138, 0.0874, 0.7567]], "relaxed_in": "r²SCAN", "starting_structure": "a calculated one from the Materials Project"}, "values": {"binding_energy_from_the_valence_band_top_eV": 526.82, "binding_energy_from_the_valence_band_top_by_site_eV": {"O1": 526.44, "O2": 526.95, "O3": 526.87}, "counted_from": "the valence band's top"}, "ground_state": {"method": "r²SCAN", "program": "dft", "energy_above_hull_meV_per_atom": 0, "magnetic_order": "none"}, "notes_on_the_results": {"notes": ["The same calculation in plain r²SCAN gives a mean of 527.99 eV. Part of that difference is the core's own, and alike in all of the element's crystals.", "The remaining notes are on the crystal's structure and ground state.", "Learned potentials relaxed some other structures of this formula and put them higher, and DFT didn't calculate them, so one may still be lower.", "Without spin–orbit coupling, a wide gap in r²SCAN of an oxide of Bi is typically within about 10% of the measured edge of absorption."]}, "run_times": {"this_property": ["HSE06 single point (18 atoms, 16 k-points): 19 s on 16 vCPUs (AMD EPYC).", "r²SCAN DFPT permittivity and Born charges with their ground state (18 atoms, 60 k-points, 60-point k-mesh for the density and further k-points of its own for the field's response): 25 s on 16 vCPUs (AMD EPYC).", "pydefect, image-charge correction: 2 s on 4 vCPUs (AMD EPYC).", "HSE06 ΔSCF core-level binding energy from a ground state and a spin-polarised core-hole run, 3 runs (36 atoms, 8 k-points): 15 to 22 min each on 16 vCPUs (AMD EPYC), summing to 59 min.", "r²SCAN single point (18 atoms, 16 k-points): 6 s on 4 vCPUs (AMD EPYC).", "r²SCAN ΔSCF core-level binding energy from a ground state and a spin-polarised core-hole run, 3 runs (36 atoms, 8 k-points): 23 to 39 s each on 16 vCPUs (AMD EPYC), summing to 1.7 min.", "Together these used 16 vCPU-hours."]}}